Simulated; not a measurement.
{"formula": "InGaSe2", "space_group": "I4/mcm", "property": "Seebeck coefficient against doping and temperature", "of": {"carriers": "holes"}, "method": {"name": "Boltzmann equation at a constant relaxation time, on r²SCAN's bands with spin–orbit coupling and without rVV10", "program": "The DFT code and BoltzTraP2 26.3.1", "known_error": "In our tests on six undoped semimetals at 300 K, it had the wrong sign in four, and missed the measured coefficients by 9 to 177 μV/K. In later tests with the DFT code on ScAs and WSi₂, whose bands overlap by over 1 eV, it had the right signs, and missed their small coefficients by up to 7 μV/K. In our tests on 18 doped crystals with gaps under 1 eV in r²SCAN, it missed 76 measured coefficients by 24 μV/K in the median, and nine in ten by under 100."}, "notes": ["BoltzTraP2 interpolated the bands from 156 k-points that symmetry leaves distinct, and misses further points near the edges by about 2 meV.", "Each mass is that of one parabolic band with as many holes and the same conductivity or Seebeck coefficient. Those are of the holes alone, and count the undoped crystal's own among them.", "The values without an axis are for grains of all orientations side by side.", "While one sign of carrier conducts, the coefficient depends on how the relaxation time changes with energy, and not on its length. The second set of values has scattering in proportion to the density of states, which in doped crystals missed measurements by more, nearly always falling short, and sometimes had the wrong sign. Among undoped semimetals it had the measured sign in CoSi, NbP, NbAs, TaAs and ScAs, but on r²SCAN's bands not in Fe₂VAl.", "Doping only moves the Fermi level in the static crystal's bands, which is crude at 10²¹ per cm³. Phonon drag and polarons are left out, and whether the crystal can be so doped or so heated isn't calculated.", "The remaining notes are on the crystal's structure and ground state.", "A real form can lie above another if it is made at high pressure or temperature. DFT can also misrank two forms, as r²SCAN puts rutile above anatase, and hcp Co above bcc."], "caution": "Some of these results are doubtful; see the notes after them.", "structure": {"cell": {"a": 8.016, "c": 6.296}, "sites": [["In", "4a", 0, 0, 0.25], ["Ga", "4b", 0, 0.5, 0.25], ["Se", "8h", 0.1632, 0.6632, 0]], "relaxed_in": "r²SCAN+rVV10", "starting_structure": "a calculated one from the Materials Project"}, "values": {"net_doping_per_cm3": [1e+18, 1e+19, 1e+20, 1e+21], "seebeck_coefficient_microvolt_per_K": {"300 K": [32, 47, 88, 20], "600 K": [19, 30, 95, 41], "900 K": [3, 11, 73, 61]}, "seebeck_coefficient_with_scattering_by_density_of_states_microvolt_per_K": {"300 K": [-57, -49, 44, 7], "600 K": [-57, -53, 3, 15], "900 K": [-61, -58, -25, 23]}, "seebeck_coefficient_by_axis_microvolt_per_K": {"a": {"300 K": [89, 98, 98, 19], "600 K": [92, 100, 125, 38], "900 K": [86, 92, 125, 56]}, "c": {"300 K": [-107, -107, -33, 38], "600 K": [-138, -138, -98, 75], "900 K": [-152, -152, -130, 104]}}, "conductivity_over_relaxation_time_1e18_per_ohm_m_s": {"300 K": [3.8, 4.0, 7.2, 45], "600 K": [6.5, 6.5, 8.7, 45], "900 K": [9.7, 9.7, 11, 43]}, "conductivity_over_relaxation_time_by_axis_1e18_per_ohm_m_s": {"a": {"300 K": [4.1, 4.4, 10, 62], "600 K": [6.6, 6.9, 11, 61], "900 K": [9.5, 9.7, 13, 58]}, "c": {"300 K": [3.3, 3.0, 1.6, 12], "600 K": [6.2, 5.8, 3.5, 13], "900 K": [10, 9.7, 6.6, 13]}}, "undoped_seebeck_coefficient_microvolt_per_K": {"300 K": 31, "600 K": 17, "900 K": 2}, "undoped_seebeck_coefficient_with_scattering_by_density_of_states_microvolt_per_K": {"300 K": -58, "600 K": -57, "900 K": -61}, "undoped_seebeck_coefficient_by_axis_microvolt_per_K": {"a": {"300 K": 87, "600 K": 91, "900 K": 85}, "c": {"300 K": -106, "600 K": -138, "900 K": -152}}, "undoped_conductivity_over_relaxation_time_1e18_per_ohm_m_s": {"300 K": 3.8, "600 K": 6.5, "900 K": 9.7}, "undoped_conductivity_over_relaxation_time_by_axis_1e18_per_ohm_m_s": {"a": {"300 K": 4.0, "600 K": 6.6, "900 K": 9.4}, "c": {"300 K": 3.3, "600 K": 6.3, "900 K": 10}}, "undoped_carriers_of_each_sign_per_cm3": {"300 K": 2.6e+19, "600 K": 4.6e+19, "900 K": 7.2e+19}, "fermi_level_below_the_valence_band_top_eV": {"300 K": [0.01, 0.02, 0.08, 0.39], "600 K": [-0.01, 0.0, 0.06, 0.38], "900 K": [-0.02, -0.02, 0.04, 0.37]}, "conductivity_mass_in_electron_masses": {"300 K": [0.42, 0.42, 0.44, 0.62], "600 K": [0.45, 0.46, 0.47, 0.63], "900 K": [0.49, 0.49, 0.5, 0.65]}, "seebeck_mass_in_electron_masses": {"300 K": [0.92, 0.92, 0.89, 0.68], "600 K": [0.85, 0.85, 0.83, 0.69], "900 K": [0.8, 0.8, 0.79, 0.7]}, "highest_power_factor_over_relaxation_time_1e10_W_per_m_K2_s": {"300 K": 6.0, "600 K": 13, "900 K": 20}, "doping_at_that_power_factor_per_cm3": {"300 K": 1e+20, "600 K": 3e+20, "900 K": 5e+20}, "seebeck_coefficient_at_that_power_factor_microvolt_per_K": {"300 K": 79, "600 K": 90, "900 K": 92}, "with_a_coefficient_of_at_least_100_microvolt_per_K": {"highest_power_factor_over_relaxation_time_1e10_W_per_m_K2_s": {"600 K": 12, "900 K": 19}, "doping_at_that_power_factor_per_cm3": {"600 K": 2e+20, "900 K": 3e+20}, "seebeck_coefficient_at_that_power_factor_microvolt_per_K": {"600 K": 100, "900 K": 100}}, "overlap_of_these_bands_eV": 0.06}, "ground_state": {"method": "r²SCAN+rVV10", "program": "dft", "energy_above_hull_meV_per_atom": 86, "magnetic_order": "none"}, "notes_on_the_results": {"notes": ["The undoped crystal's own electrons and holes change the coefficient by 10 μV/K or more up to 10²⁰ per cm³ at 300 K, up to 10²⁰ at 600 K and up to 10²⁰ at 900 K, and the second set's often at heavier doping and lower temperature too. Those values hang on the overlap, and on giving electrons and holes the same relaxation time. r²SCAN can close a real gap. HSE06 gives these bands a gap of 0.10 eV.", "The bands have an overlap of 0.06 eV, against an overlap of 0.06 eV without spin–orbit coupling. A narrow gap or an overlap can change much with the method, and these results with it.", "Within 0.3 eV of their top, the valence bands have maxima at a point near k = (0, 0, 0.67) (2 valleys). Here k is in the reciprocal axes of the conventional cell. Valleys with a barrier of under 15 meV between them count as one.", "If the real crystal has a gap, even HSE06 may leave it too narrow or closed, since the structure was relaxed without one, which can move the bonds that set it.", "The undoped values hang on the overlap, and the coefficient above all on the assumption that electrons and holes have the same relaxation time. At 300, 600 and 900 K the two sets disagree even in its sign, so the bands alone don't settle it.", "The highest power factor is sought among the dopings of 10¹⁷ to 10²¹ per cm³ that give the coefficient the carriers' own sign, and leave the Fermi level within 0.5 eV of the overlap. At 300, 600 and 900 K its coefficient is under 100 μV/K in size, so the carriers' own conduction of heat would leave a poor thermoelectric.", "The remaining notes are on the crystal's structure and ground state.", "Another structure of this formula, one from the Materials Project in space group I4/mcm too but with its atoms arranged differently, lies 47 meV per atom below the crystal.", "The ground state's bands, in r²SCAN+rVV10, touch or overlap only slightly, and that functional can close a real gap."]}, "run_times": {"this_property": ["r²SCAN single point, 3 runs (8 atoms): from 6 s (45 k-points) to 16 s (8×8×8 k-mesh) on 4 vCPUs (AMD EPYC), summing to 32 s.", "r²SCAN single point with band energies, 2 runs (8 atoms, 256 k-points): 11 s (bands at 146 k-points) and 13 s (bands at 350 k-points) on 16 vCPUs (AMD EPYC).", "r²SCAN single point with band energies, 2 runs (8 atoms, 256 k-points): 12 s (bands at 18 k-points) and 13 s (bands at 13 k-points) on 4 vCPUs (AMD EPYC).", "r²SCAN+SOC single point with band energies, 3 runs (8 atoms, 256 k-points): from 16 s (bands at 27 k-points) to 27 s (bands at 91 k-points) on 16 vCPUs (AMD EPYC), summing to 67 s.", "BoltzTraP2, band interpolation and Boltzmann transport (8 atoms, 3 bands, 156 irreducible k-points): 3 s on 4 vCPUs (AMD EPYC).", "BoltzTraP2, band interpolation and search for valleys (8 atoms, 3 bands, 156 irreducible k-points): 2 s on 4 vCPUs (AMD EPYC).", "Together these used 28 vCPU-minutes."]}}